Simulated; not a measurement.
{"material": "amorphous Sb₂₄Se₇₆", "nominal_atomic_percent": {"Sb": 24.0, "Se": 76.0}, "how_its_cells_were_made": "A learned potential (a NEP) cooled 6 melts of about 100 atoms (starting temperature 1200 K) at 0.7 K/ps, under 0.3 GPa, and another, PET-MAD, annealed them. VASP, in r²SCAN+rVV10 without spin, then relaxed each glass's atoms and volume at 0 K. The melts were cooled under a load, which was chosen to bring six trial glasses near their measured densities. So fast a quench leaves more disorder than a real glass has, and the composition may really crystallise or unmix.", "cell": "Number 5 of 5. One cell's values scatter about the glass's.", "atoms_in_the_cell": {"Sb": 24, "Se": 76}, "structure": {"method": "A learned potential's quench, last relaxed in r²SCAN+rVV10 by our DFT code.", "cubic_cell_side_angstrom": 14.58, "positions_angstrom": {"Sb": [[14.16, 12.66, 6.51], [10.07, 3.65, 7.16], [1.27, 12.77, 2.53], [5.67, 12.64, 2.42], [7.87, 6.32, 9.84], [3.72, 5.14, 12.67], [9.01, 5.41, 0.6], [6.27, 11.33, 8.59], [7.68, 10.39, 4.48], [5.33, 6.48, 6.01], [5.14, 11.02, 12.74], [11.88, 11.39, 12.83], [9.39, 2.56, 10.85], [11.54, 13.48, 3.54], [1.46, 2.51, 14.12], [3.13, 1.53, 2.83], [2.73, 12.88, 10.17], [8.9, 5.89, 4.52], [13.48, 9.51, 3.8], [13.28, 4.5, 5.69], [0.39, 3.81, 10.21], [13.42, 13.29, 10.29], [5.67, 1.19, 0.04], [11.9, 7.53, 0.44]], "Se": [[3.37, 5.86, 8.89], [11.96, 9.07, 11.61], [8.08, 2.42, 14.24], [12.82, 11.91, 1.74], [3.25, 2.59, 7.55], [4.83, 14.25, 8.97], [0.19, 4.71, 2.51], [2.72, 3.17, 11.13], [7.63, 4.43, 6.29], [12.48, 0.05, 14.28], [10.54, 1.83, 5.18], [12.27, 10.06, 9.48], [8.6, 14.47, 11.87], [6.61, 8.06, 13.26], [0.29, 9.06, 12.86], [10.26, 9.85, 4.17], [3.6, 3.7, 0.43], [4.2, 4.69, 4.42], [1.19, 1.52, 7.29], [14.31, 5.78, 11.9], [11.59, 3.51, 3.93], [2.74, 0.2, 0.61], [3.31, 8.09, 5.32], [8.72, 11.03, 10.49], [11.16, 11.65, 5.43], [1.17, 10.72, 4.19], [1.84, 13.77, 7.35], [14.43, 10.97, 9.43], [12.99, 3.26, 7.81], [8.15, 13.05, 3.72], [3.98, 13.32, 12.43], [2.87, 13.91, 4.19], [8.57, 7.31, 12.18], [4.62, 2.71, 5.63], [6.2, 3.02, 9.97], [5.55, 0.85, 10.85], [14.06, 7.82, 1.92], [11.93, 1.79, 10.91], [6.83, 7.46, 4.07], [12.64, 14.19, 7.98], [3.67, 7.13, 10.8], [10.19, 14.15, 0.3], [6.81, 13.37, 0.23], [4.55, 10.05, 5.0], [1.08, 5.38, 13.74], [8.89, 8.18, 8.3], [5.77, 1.37, 2.6], [6.81, 10.3, 2.01], [2.56, 8.9, 13.51], [0.98, 0.08, 10.94], [9.44, 1.5, 1.38], [9.28, 13.39, 9.99], [11.6, 4.92, 0.6], [5.54, 6.34, 14.39], [7.84, 11.31, 12.59], [10.14, 5.08, 9.8], [14.29, 8.21, 5.97], [8.06, 14.07, 5.87], [2.88, 9.27, 1.22], [14.46, 11.39, 13.3], [8.5, 12.18, 7.17], [11.07, 10.69, 0.73], [4.29, 11.52, 6.82], [12.39, 2.14, 13.2], [9.25, 1.58, 8.45], [3.21, 11.61, 1.01], [9.62, 7.76, 1.72], [8.13, 4.22, 2.71], [13.8, 14.35, 4.5], [0.06, 2.45, 1.81], [4.6, 10.09, 10.42], [6.82, 8.95, 7.5], [6.18, 4.11, 12.04], [1.08, 5.64, 8.41], [12.37, 6.9, 6.14], [1.1, 4.66, 4.68]]}}, "density": {"method": "The volume that VASP's r²SCAN+rVV10 gave after the learned potential's quench.", "known_error": "It was about 4% under the measured density in 32 chalcogenide glasses and films.", "g_per_cm3": 4.78}, "thermal_conductivity": {"method": "Calculated by the harmonic theory of Allen and Feldman, in r²SCAN+rVV10 without spin, by our plane-wave PAW DFT code. That relaxed the cell's atoms again at its volume, to 0.003 eV/Å, and found its force constants by perturbation theory, at 300 eV and Γ. They were interpolated to 4×4×4 wavevectors. The long-ranged forces of the Born charges are left out in this cell, where the filled and empty levels at that k-point, which may be a defect's, lie within 0.5 eV, and the levels there are smeared by 0.05 eV. A mode's diffusivity sums its couplings to the others by the heat flux, and we gave that sum's delta function a Gaussian's standard deviation of 0.32 meV, which is four spacings of the lower half of the modes. The modes have Bose–Einstein statistics, and the structure is frozen at every temperature. Anharmonicity, the long free paths of sound waves, any electrons' heat and a film's interfaces are left out.", "known_error": "It usually reads low, and it failed its check on changes. For about 35 chalcogenide glasses and films at room temperature, it gave a median of about 0.75 of the measured value, and 0.6 to 1.15 for eight in ten. Most bulk selenides read about 0.7, as did Ge₂Sb₂Te₅, the best-measured film, while one laboratory's films and two Te-rich glasses mostly read high. It followed the changes among bulk Ge–Ga–Se glasses, but among like tellurides it did worse than assuming none. Other temperatures are unchecked, and many such glasses soften or crystallise below 600 K.", "cautions": ["Some of these results are doubtful; see the notes after them."], "at_300_k_w_per_m_k": 0.141, "along_x_y_and_z_at_300_k_w_per_m_k": [0.132, 0.153, 0.138], "by_temperature_w_per_m_k": {"100 K": 0.131, "150 K": 0.137, "200 K": 0.14, "250 K": 0.141, "300 K": 0.141, "400 K": 0.142, "500 K": 0.142, "600 K": 0.142}, "notes_on_the_results": {"cautions": ["In this cell, some interpolated modes away from Γ are imaginary, and are left out."]}}, "notes_on_the_results": {"remarks": ["One melt gave no relaxation. The relaxation stalled."]}, "run_times": ["r²SCAN+rVV10 relaxation, perturbation theory and Allen–Feldman sums in our DFT code (100 atoms): 1,241 s on 16 vCPUs (AMD EPYC)."]}